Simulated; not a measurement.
{"formula": "Bi3BO6", "space_group": "Pnma", "property": "Bader charges", "method": {"name": "r²SCAN, with Bader's analysis of the density", "program": "our DFT code", "known_error": "In our tests on over 100 crystals, our DFT code's and VASP's mean charges of an element differed by 0.01 e in the median, and by about 0.3 e at most, in perchlorates, where our DFT code's match a calculation with all the electrons."}, "notes": ["Sites are numbered by element in the order of the structure's list, and are given only where an element's atoms differ by 0.05 e or more.", "A Bader charge is not an oxidation state: in a salt it's usually smaller, and in an alloy it also counts how the atoms share the space.", "Our own script averages the atoms' charges, and gives any maximum of the density on a bond between two like atoms of a non-metal or metalloid to those atoms.", "The values leave out spin–orbit coupling.", "The remaining notes are on the crystal's structure and ground state.", "With spin–orbit coupling a gap in r²SCAN is usually too narrow, so it needn't be nearer the real one than the gap without."], "caution": "The crystal's structure or ground state is in some doubt; see the notes after the results.", "structure": {"cell": {"a": 13.12, "b": 9.633, "c": 4.695}, "sites": [["Bi", "4c", 0.0663, 0.25, -0.0211], ["Bi", "8d", 0.1359, 0.5555, 0.5333], ["B", "4c", 0.3033, 0.25, 0.5775], ["O", "4c", 0.3026, 0.25, 0.2725], ["O", "4c", 0.4112, 0.25, 0.7189], ["O", "8d", 0.0363, 0.0951, 0.2718], ["O", "8d", 0.2578, 0.1198, 0.6907]], "relaxed_in": "r²SCAN", "starting_structure": "a calculated one from the Alexandria database"}, "values": {"mean_charges_e": {"Bi": 1.93, "B": 2.41, "O": -1.37}, "charges_of_unlike_sites_e": {"Bi1": 1.83, "Bi2": 1.98, "O1": -1.46, "O2": -1.39, "O3": -1.25, "O4": -1.43}, "mean_basin_volumes_Å3": {"Bi": 19.7, "B": 1.3, "O": 14.6}}, "ground_state": {"method": "r²SCAN", "program": "our DFT code", "energy_above_hull_meV_per_atom": 85, "magnetic_order": "none"}, "notes_on_the_results": {"notes": ["The remaining notes are on the crystal's structure and ground state.", "The ground state's band edges weren't searched for again with spin–orbit coupling, so its gap with that may be too wide.", "Without spin–orbit coupling, a wide gap in r²SCAN of an oxide of Bi is typically within about 10% of the measured edge of absorption."]}, "run_times": {"this_property": ["Our DFT code, r²SCAN single point with Bader charges (40 atoms, 72 k-points): 38 s on 16 vCPUs (AMD EPYC)."]}}